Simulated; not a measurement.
{"formula": "Bi3InS6", "space_group": "P2_1/m", "property": "band gap under pressure", "method": {"name": "r²SCAN+rVV10, from cells of slightly less and more volume with the shape and atoms relaxed, at 0 K", "program": "dft", "known_error": "In our tests of r²SCAN on nine mostly stiff crystals without moments, the gap's dE/d ln V was on average 1.0 eV from the measured one and its dE/dP 7 meV per GPa, though a soft crystal's error per GPa can be many times that."}, "notes": ["Its molecules, chains or layers are only weakly bound to one another, so the modulus, and any slope per GPa, is rough.", "The slopes leave out spin–orbit coupling, which can change them.", "The remaining notes are on the crystal's structure and ground state.", "Without spin–orbit coupling, the gap in r²SCAN+rVV10 of a compound of Pb, Bi or Po can be far wider than the real one, as it is in PbTe and Bi₂Te₃.", "With spin–orbit coupling a gap in r²SCAN+rVV10 is usually too narrow, so it needn't be nearer the real one than the gap without."], "caution": "Some of these results are doubtful; see the notes after them.", "values": {"gap_slope_with_pressure_meV_per_GPa": -34.9, "gap_slope_with_log_volume_eV": 1.16, "least_direct_gap_slope_with_log_volume_eV": null, "hydrostatic_bulk_modulus_GPa": 33.2}, "structure": {"cell": {"a": 9.125, "b": 3.938, "c": 13.692, "beta": 87.48}, "sites": [["Bi", "2e", -0.0026, 0.25, 0.1544], ["Bi", "2e", 0.4789, 0.25, 0.7119], ["Bi", "2e", 0.818, 0.25, 0.4685], ["In", "2e", 0.6648, 0.25, 0.9588], ["S", "2e", 0.0901, 0.25, 0.4067], ["S", "2e", 0.157, 0.25, 0.9815], ["S", "2e", 0.1956, 0.25, 0.6901], ["S", "2e", 0.4996, 0.25, 0.1108], ["S", "2e", 0.4651, 0.25, 0.4093], ["S", "2e", 0.8196, 0.25, 0.7988]], "relaxed_in": "r²SCAN+rVV10", "starting_structure": "a calculated one from the Alexandria database"}, "ground_state": {"method": "r²SCAN+rVV10", "program": "dft", "energy_above_hull_meV_per_atom": 29, "band_gap_eV": 1.02, "band_gap_with_spin_orbit_eV": 0.62, "magnetic_order": "none"}, "notes_on_the_results": {"notes": ["With 2% less and more volume (steps of 0.02 in ln V), and the shape and atoms relaxed, the pressure changes by +0.71 and −0.62 GPa, which is a bulk modulus of 33.2 GPa. Each 1% of volume changes a by 0.27%, b by 0.10% and c by 0.63%, and the angles too.", "The r²SCAN+rVV10 gap changes by −20 meV when squeezed and by +26 meV when stretched, so dE/d ln V is 1.16 eV and dE/dP is −34.9 meV per GPa.", "The least direct gap changes by −35 meV when squeezed and by −23 meV when stretched. Those make no single slope. The squeezed side alone gives a dE/d ln V of 1.76 eV and the stretched side −1.16, and neither counts as a result.", "The remaining notes are on the crystal's structure and ground state.", "The crystal's relaxation moved far from the starting structure."]}, "run_times": {"this_property": ["r²SCAN+rVV10 relaxation in a fixed cell, 9 runs (20 atoms, 72 k-points): from 23 s (4 steps) to 35 s (7 steps) on 16 vCPUs, summing to 4.4 min.", "r²SCAN+rVV10 single point with band energies, 3 runs (20 atoms, 20 k-points, bands at 31 k-points): 11 to 13 s each on 16 vCPUs (AMD EPYC), summing to 35 s.", "Together these used 79 vCPU-minutes."]}}